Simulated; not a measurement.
{"formula": "KSr(CO3)F", "space_group": "P-6m2", "property": "spin–orbit splittings at the band edges", "method": {"name": "r²SCAN with spin–orbit coupling", "program": "dft", "known_error": "In our tests on 11 semiconductors with no atom heavier than tellurium, r²SCAN's split-off energies were typically 5% under the measured ones (in Carrier and Wei, arXiv:cond-mat/0403409), while its gaps are usually too narrow, and its spin splittings have had only one test against measurement (Sakano et al., arXiv:1205.3005)."}, "notes": ["The bands, and so the gap, were made self-consistent with spin–orbit coupling, with no atom moved.", "Coordinates of k are in the reciprocal axes of the conventional cell.", "The remaining notes are on the crystal's structure and ground state.", "The gap in r²SCAN is typically 20 to 30% too narrow, by our tests."], "values": {"r²SCAN_gap_without_the_coupling_eV": 4.72, "r²SCAN_gap_with_the_coupling_eV": 4.72, "valence_top_at": "near k = (0, 0, 0.42)", "conduction_bottom_at": "Γ", "valence_spin_splitting_meV": 0, "valence_spin_splitting_coefficient_α_eV_Å": "under 0.05", "conduction_spin_splitting_meV": 0, "conduction_spin_splitting_coefficient_α_eV_Å": "under 0.05"}, "measured": ["Measured: optical gap 6.36 eV (single crystal, UV transmission cut-off wavelength)."], "structure": {"cell": {"a": 5.247, "c": 4.71}, "sites": [["K", "1a", 0, 0, 0], ["Sr", "1d", "1/3", "2/3", 0.5], ["C", "1f", "2/3", "1/3", 0.5], ["O", "3k", 0.8086, 0.1914, 0.5], ["F", "1c", "1/3", "2/3", 0]], "relaxed_in": "r²SCAN", "starting_structure": "a measured one from the Crystallography Open Database"}, "ground_state": {"method": "r²SCAN", "program": "dft", "energy_above_hull_meV_per_atom": 8, "magnetic_order": "none"}, "notes_on_the_results": {"notes": ["Without the coupling, neither edge is a threefold level that lies clear of the other bands, so no split-off energy is given.", "Spins at the valence edge: the band's two branches lie within 1 meV of each other. Near A they have no splitting that is linear in k, or one with a coefficient under 0.05 eV Å.", "Spins at the conduction edge: the band's two branches lie within 1 meV of each other. Near Γ they have no splitting that is linear in k, or one with a coefficient under 0.05 eV Å."]}, "run_times": {"this_property": ["r²SCAN+SOC single point with band energies (7 atoms, 5×5×5 k-mesh, with a search for the band edges over many further k-points): 13 s on 16 vCPUs (AMD EPYC)."]}}